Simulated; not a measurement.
{"material": "amorphous Y₉₄Si₆ oxide", "family": "amorphous high-κ oxides", "design": {"base": "Y", "second": "Si", "second_percent": 6, "third": null, "third_percent": 0, "fourth": null, "fourth_percent": 0, "nitrogen": 0}, "nominal_atomic_percent": {"O": 60.47, "Si": 2.37, "Y": 37.15}, "method": "One cell of this glass, which learned potentials quenched from the melt and DFT then relaxed. One cell's values scatter about the glass's. Springs kept the hot anions from pairing. So fast a quench leaves more disorder than a real glass has, and the composition may really crystallise or unmix. VASP then calculated the cells in r²SCAN+rVV10 at one k-point, without spin. A cell counts as relaxed if no force is over 0.15 eV/Å. A learned potential proposes how the ions follow a strain or a field, and directions in which it slides are pinned. That can leave one cell's modulus a fifth too high. The moduli are Voigt's averages, an upper bound. Neighbours are counted within 1.32 times the cation's usual distance to its three nearest anions, and their means are over the cations. The mean bond length averages each kind of bond's median. The formation energy is from the elements' crystals and molecules, whose runs had their own cutoff and k-meshes, with no correction. The electrons' responses are plain r²SCAN's. The spectrum is of independent electrons on a finer mesh, with the empty bands raised by HSE06's shift. Tauc's line is fitted where α is 30,000 to 200,000 per cm, and no gap is given where it ends well below the cells' lowest transitions. The index is at 633 nm, from ε∞ in a finite field, with that spectrum's dispersion.", "check_against_measurements": {"summary": "Against measurements on dense films and bulk glasses of oxides and oxynitrides, this method's mean error, and its root-mean-square error in a change, were: density 1% low and 5% (45 cases); Young's modulus 18% low and 21% (29 cases); index 1% high and 3% (34 cases); dielectric constant κ 3% low and 37% (76 cases); Tauc gap 13% low and 23% (31 cases, and 1 with no value). Over amorphous materials of all sorts, they were 1% high and 2% for 50 bond lengths, and 1% high and 13% for 53 coordination numbers. No formation energy or thermal conductivity was compared.", "properties": {"density": {"bar": "met", "least_change_taken_as_resolved": "12%"}, "Young's modulus": {"bar": "missed, with an error in a change of 21% (23% among films), against a bar of 11% and 64% for predicting no change", "least_change_taken_as_resolved": "26%"}, "refractive index": {"bar": "missed, with an error in a change of 4.1% among films, against a bar of 3.5% and 19% for predicting no change", "least_change_taken_as_resolved": "7%"}, "dielectric constant κ": {"bar": "missed, with an error in a change of 37% (45% among films), against a bar of 15% and 90% for predicting no change", "least_change_taken_as_resolved": "57%"}, "Tauc gap": {"bar": "missed, with an error in a change of 23%, against a bar of 9% and 39% for predicting no change", "least_change_taken_as_resolved": "26%"}, "mean bond length": {"bar": "missed, with an error in a change of 2.7% among films, against a bar of 2% and 22% for predicting no change", "least_change_taken_as_resolved": "4%"}, "mean coordination number": {"bar": "missed, with an error in a change of 13% (15% among films), against a bar of 10% and 69% for predicting no change", "least_change_taken_as_resolved": "17%"}}}, "atoms_in_the_cell": {"O": 61, "Si": 2, "Y": 38}, "density_g_per_cm3": 4.971, "youngs_modulus_gpa": 100.2, "mean_coordination": 5.825, "mean_bond_length_angstrom": 2.266, "formation_energy_ev_per_atom": -3.739, "bulk_modulus_gpa": 98.492, "shear_modulus_gpa": 37.657, "failures": [], "structure_from_the_learned_potential": {"cubic_cell_side_angstrom": 11.38, "positions_angstrom": {"O": [[1.142, 8.484, 2.448], [10.68, 2.337, 6.427], [8.743, 3.227, 8.525], [3.217, 8.556, 0.353], [6.099, 2.63, 9.952], [3.214, 5.97, 4.138], [0.33, 0.32, 0.123], [3.401, 0.361, 5.539], [1.132, 2.22, 8.938], [8.962, 3.425, 2.015], [9.174, 5.595, 6.837], [11.302, 8.085, 5.053], [0.447, 8.959, 11.061], [5.732, 6.687, 5.197], [9.489, 10.247, 4.795], [8.248, 8.942, 7.088], [5.344, 1.584, 3.947], [6.1, 11.014, 9.994], [7.746, 1.077, 1.432], [7.858, 8.105, 1.816], [7.823, 5.048, 10.876], [7.331, 4.247, 4.342], [6.434, 3.593, 6.971], [3.27, 0.322, 11.296], [5.012, 8.282, 7.952], [8.587, 9.355, 10.395], [8.352, 7.363, 4.298], [4.948, 5.687, 10.797], [5.859, 10.098, 1.986], [11.258, 3.132, 0.426], [3.892, 8.795, 3.681], [3.279, 3.302, 10.302], [3.826, 3.638, 4.885], [2.782, 8.734, 6.284], [10.612, 6.559, 10.139], [7.246, 6.503, 8.605], [2.12, 5.621, 1.304], [2.07, 5.276, 6.288], [1.803, 6.585, 9.645], [2.472, 11.119, 2.915], [0.037, 10.966, 8.302], [2.514, 2.821, 1.742], [5.797, 8.296, 10.724], [5.898, 3.764, 1.774], [0.156, 5.135, 8.21], [10.212, 4.693, 4.499], [1.395, 3.878, 4.165], [9.177, 1.037, 10.434], [6.001, 0.454, 7.268], [0.651, 10.999, 5.6], [3.468, 2.429, 7.637], [10.569, 6.238, 2.058], [11.336, 7.677, 7.801], [4.066, 5.602, 8.169], [8.906, 0.263, 7.602], [5.365, 6.569, 2.263], [3.281, 11.059, 8.453], [9.829, 10.416, 1.825], [5.978, 9.89, 5.048], [8.297, 1.532, 4.943], [0.064, 1.78, 3.042]], "Si": [[0.343, 6.608, 8.943], [2.568, 4.668, 4.864]], "Y": [[3.87, 6.922, 6.363], [7.049, 8.864, 9.014], [10.065, 1.361, 1.222], [11.183, 6.004, 5.981], [9.126, 5.315, 9.096], [2.263, 1.809, 3.576], [7.44, 1.097, 8.957], [7.47, 3.094, 0.279], [1.598, 2.037, 11.168], [4.61, 10.951, 3.617], [4.77, 10.111, 0.108], [8.636, 3.504, 6.155], [10.576, 9.532, 6.73], [1.792, 9.423, 4.489], [4.262, 1.317, 9.513], [10.424, 1.777, 8.513], [1.796, 0.662, 7.309], [9.975, 8.631, 3.238], [7.699, 10.92, 5.925], [7.239, 2.259, 3.198], [3.938, 7.299, 9.766], [5.008, 2.131, 6.123], [10.52, 10.336, 10.192], [10.464, 0.949, 4.794], [8.831, 5.416, 3.131], [3.878, 4.267, 0.746], [5.386, 4.95, 3.812], [7.894, 10.215, 0.919], [7.6, 6.986, 6.359], [1.638, 10.192, 0.995], [0.521, 7.022, 0.515], [0.241, 4.143, 2.285], [6.695, 6.684, 0.426], [2.284, 4.137, 8.414], [5.918, 4.622, 8.851], [6.308, 8.252, 3.498], [3.197, 7.355, 2.274], [4.411, 10.135, 6.898]]}}, "structure_relaxed_by_dft": {"cubic_cell_side_angstrom": 11.379, "positions_angstrom": {"O": [[1.162, 8.469, 2.448], [10.684, 2.349, 6.43], [8.749, 3.209, 8.548], [3.241, 8.585, 0.347], [6.106, 2.634, 9.977], [3.215, 5.986, 4.119], [0.352, 0.302, 0.1], [3.428, 0.341, 5.542], [1.162, 2.189, 8.939], [8.988, 3.458, 2.049], [9.137, 5.595, 6.842], [11.299, 8.075, 5.055], [0.461, 8.922, 11.082], [5.712, 6.676, 5.196], [9.485, 10.247, 4.782], [8.244, 8.958, 7.091], [5.342, 1.602, 3.936], [6.156, 11.014, 10.008], [7.771, 1.082, 1.434], [7.868, 8.096, 1.838], [7.824, 5.044, 10.866], [7.298, 4.243, 4.353], [6.439, 3.558, 6.999], [3.29, 0.349, 11.288], [5.037, 8.269, 7.932], [8.603, 9.298, 10.404], [8.337, 7.379, 4.337], [4.977, 5.695, 10.787], [5.864, 10.104, 1.985], [11.23, 3.101, 0.437], [3.904, 8.804, 3.694], [3.276, 3.32, 10.279], [3.768, 3.625, 4.871], [2.778, 8.753, 6.295], [10.634, 6.509, 10.169], [7.246, 6.516, 8.63], [2.205, 5.672, 1.232], [2.041, 5.288, 6.267], [1.825, 6.588, 9.595], [2.465, 11.124, 2.913], [0.038, 10.948, 8.3], [2.589, 2.778, 1.721], [5.799, 8.313, 10.725], [5.936, 3.78, 1.781], [0.144, 5.129, 8.194], [10.136, 4.696, 4.49], [1.353, 3.932, 4.099], [9.191, 0.967, 10.415], [6.006, 0.458, 7.278], [0.657, 11.006, 5.598], [3.474, 2.423, 7.626], [10.516, 6.263, 2.11], [11.272, 7.676, 7.828], [4.078, 5.598, 8.155], [8.923, 0.285, 7.565], [5.4, 6.566, 2.266], [3.315, 11.044, 8.468], [9.837, 10.391, 1.786], [5.981, 9.899, 5.048], [8.294, 1.54, 4.94], [0.037, 1.769, 3.045]], "Si": [[0.343, 6.598, 8.947], [2.53, 4.692, 4.831]], "Y": [[3.854, 6.931, 6.362], [7.05, 8.891, 9.016], [10.071, 1.299, 1.198], [11.147, 6.005, 5.976], [9.134, 5.312, 9.095], [2.258, 1.839, 3.555], [7.458, 1.135, 8.931], [7.482, 3.102, 0.289], [1.61, 2.05, 11.18], [4.602, 10.96, 3.613], [4.78, 10.142, 0.096], [8.634, 3.504, 6.156], [10.564, 9.527, 6.722], [1.797, 9.427, 4.487], [4.273, 1.34, 9.499], [10.444, 1.764, 8.522], [1.808, 0.628, 7.322], [9.973, 8.619, 3.228], [7.703, 10.928, 5.917], [7.244, 2.268, 3.199], [3.944, 7.302, 9.769], [5.002, 2.125, 6.11], [10.534, 10.283, 10.191], [10.457, 0.943, 4.816], [8.731, 5.485, 3.153], [3.891, 4.271, 0.733], [5.355, 4.937, 3.81], [7.887, 10.205, 0.895], [7.558, 6.998, 6.393], [1.655, 10.182, 0.989], [0.517, 6.986, 0.561], [11.36, 4.071, 2.371], [6.723, 6.704, 0.409], [2.288, 4.141, 8.4], [5.923, 4.632, 8.874], [6.295, 8.259, 3.513], [3.225, 7.368, 2.255], [4.435, 10.129, 6.893]]}}, "run_times": ["melt and quench on the learned potential PET-MAD-S 1.6 (with VASP's single points, to correct its pressure), 6 runs (99 to 101 atoms): 7,569 to 15,747 s each on 4 vCPUs (AMD EPYC).", "r²SCAN+rVV10 relaxation in VASP, 6 runs (99 to 101 atoms): 358 to 2,128 s each on 16 vCPUs (AMD EPYC, Intel Xeon).", "r²SCAN response to a field in VASP, 4 runs (99 to 101 atoms): 1,341 to 5,325 s each on 16 vCPUs (AMD EPYC, Intel Xeon).", "r²SCAN+rVV10 force constants in VASP, 4 runs (99 to 101 atoms): 892 to 1,316 s each on 16 vCPUs (AMD EPYC).", "r²SCAN+rVV10 elastic constants in VASP, 6 runs (99 to 101 atoms): 1,016 to 1,541 s each on 16 vCPUs (AMD EPYC, Intel Xeon).", "HSE06 levels in VASP, 4 runs (99 to 101 atoms): 350 to 491 s each on 16 vCPUs (AMD EPYC, Intel Xeon).", "r²SCAN optical spectrum in VASP, 4 runs (99 to 101 atoms): 808 to 1,700 s each on 16 vCPUs (AMD EPYC)."]}